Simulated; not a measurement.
{"formula": "Fe2MnGa", "space_group": "I4/mmm", "property": "orbital make-up of the electronic states", "method": {"name": "r²SCAN, with Löwdin's projections of the states", "program": "our DFT code", "known_error": "In our tests on 61 crystals, our DFT code and VASP agreed within 0.05 eV on a centre and 1 point on a share nine times in ten, but another choice of orbitals often changes a share by 10 to 60% of itself, and typically moves a centre by 0.1 eV, or by 0.3 for an early metal's d and 0.7 for a metal's p."}, "notes": ["Our DFT code projects the states on free atoms' orbitals, made orthogonal by Löwdin's method, and our own script averages over energy, so counts and shares are approximate.", "A shell's centre is the mean energy of the middle 80% of its filled states, over all its element's atoms, and its marks are the means around their 10% and 90% points. Its count includes its share of the bonds, so a formally empty shell has one too.", "Energies are from the Fermi level, and states are counted down to −12 eV, or −17 for Ga 4s and Ga 4p. A shell may have gaps between its marks, so its centre is a mean and needn't be a level. Weight in a distant band can pull a mark far out, and the centre too.", "Densities of states are of both spins, and are converged to about 5%, except beside narrow peaks and in dips. Those at the Fermi level are averaged over about 0.1 eV, so beside a steep edge they take in its tail.", "The rest of the states lies in shells that aren't named, such as most elements' outer s, or in no orbital, as between the atoms. Most metals' empty p shells aren't projected on, so their neighbours' counts and shares take in part of that weight.", "The remaining notes are on the crystal's structure and ground state.", "r²SCAN puts the magnetic metals Cr, Fe and Co too low in energy beside many of their compounds, so one that has been made can seem unstable, most of all where that element is among its competing phases.", "A non-collinear magnetic order, of which none was calculated, may be lower.", "r²SCAN can give a metal moments that are too large, or that the real one lacks, and can choose the wrong order."], "caution": "The crystal's structure or ground state is in some doubt; see the notes after the results.", "structure": {"cell": {"a": 3.638, "c": 7.932}, "sites": [["Fe", "4d", 0, 0.5, 0.25], ["Mn", "2a", 0, 0, 0], ["Ga", "2b", 0, 0, 0.5]], "relaxed_in": "r²SCAN", "starting_structure": "a calculated one from the Materials Project"}, "values": {"filled_shells": {"Fe 3d": {"electrons_per_atom": 6.7, "centre_eV": -2.87, "lower_mark_eV": -4.7, "upper_mark_eV": -1.0}, "Mn 3d": {"electrons_per_atom": 5.7, "centre_eV": -2.65, "lower_mark_eV": -4.6, "upper_mark_eV": -1.1}, "Ga 4s": {"electrons_per_atom": 1.3, "centre_eV": -7.58, "lower_mark_eV": -9.5, "upper_mark_eV": -3.0}, "Ga 4p": {"electrons_per_atom": 2.8, "centre_eV": -3.78, "lower_mark_eV": -6.6, "upper_mark_eV": -1.1}}, "states_at_the_fermi_level_per_eV_per_atom": 0.95, "mean_states_per_eV_per_atom_in_ranges_from_the_fermi_level": {"−1.5 to 0 eV": 0.72, "−0.3 to 0 eV": 0.59, "0 to 0.3 eV": 1.06, "0 to 1.5 eV": 0.78}, "shares_at_the_fermi_level_percent": {"Fe 3d": 63, "Mn 3d": 20, "Ga 4p": 7, "Ga 4s": 1, "the rest": 9}, "states_at_the_fermi_level_per_eV_per_atom_of_its_element": {"Fe 3d": 1.21, "Mn 3d": 0.76, "Ga 4s": 0.052, "Ga 4p": 0.27}}, "ground_state": {"method": "r²SCAN", "program": "our DFT code", "energy_above_hull_meV_per_atom": 88, "magnetic_order": "ferromagnetic", "kind_of_order_is_decided_in_this_method": false}, "notes_on_the_results": {"notes": ["Within 1.5 eV of the Fermi level the density of states, per eV and atom and averaged over about 0.1 eV, is highest (1.45) at the lower end of that range. Within 1.5 eV of the Fermi level it is lowest (0.31) at −0.35 eV.", "The remaining notes are on the crystal's structure and ground state.", "The magnetic order is undecided, since the lowest states are too close to rank with confidence."]}, "run_times": {"this_property": ["Our DFT code, r²SCAN single point with density of states (4 atoms, 11×11×11 k-mesh, 20×20×20 k-mesh for the density of states, spin-polarised): 15 s on 16 vCPUs (AMD EPYC)."]}}